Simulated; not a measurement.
{"formula": "K2TiTeS2", "space_group": "Cmcm", "property": "spin–orbit splittings at the band edges", "method": {"name": "r²SCAN with spin–orbit coupling", "program": "dft", "known_error": "In our tests on 11 semiconductors with no atom heavier than tellurium, r²SCAN's split-off energies were typically 5% under the measured ones (in Carrier and Wei, arXiv:cond-mat/0403409), while its gaps are usually too narrow, and its spin splittings have had only one test against measurement (Sakano et al., arXiv:1205.3005)."}, "notes": ["The bands, and so the gap, were made self-consistent with spin–orbit coupling, with no atom moved.", "The crystal has an inversion, which with time reversal keeps every level twofold, so no band's spins are split.", "Coordinates of k are in the reciprocal axes of the conventional cell.", "The remaining notes are on the crystal's structure and ground state.", "Without spin–orbit coupling, a narrow gap in r²SCAN+rVV10 of a compound of Sb, Te, Hg or Tl can be too wide as well as too narrow."], "values": {"r²SCAN_gap_without_the_coupling_eV": 0.89, "r²SCAN_gap_with_the_coupling_eV": 0.86, "valence_top_at": "zone-boundary point k = (1, 0, 0)", "conduction_bottom_at": "zone-boundary point k = (1, 0, 0)", "valence_spin_splitting_meV": 0, "valence_spin_splitting_coefficient_α_eV_Å": 0, "conduction_spin_splitting_meV": 0, "conduction_spin_splitting_coefficient_α_eV_Å": 0}, "structure": {"cell": {"a": 11.417, "b": 9.131, "c": 6.497}, "sites": [["K", "8g", 0.1687, 0.1876, 0.25], ["Ti", "4c", 0, 0.5703, 0.25], ["Te", "4c", 0, 0.8532, 0.25], ["S", "8e", 0.3577, 0, 0]], "relaxed_in": "r²SCAN+rVV10", "starting_structure": "a calculated one, made by putting other elements into a structure from the Materials Project or the Crystallography Open Database and relaxing it with the learned potential PET-OMat"}, "ground_state": {"method": "r²SCAN+rVV10", "program": "dft", "energy_above_hull_meV_per_atom": 0, "magnetic_order": "none"}, "notes_on_the_results": {"notes": ["Without the coupling, neither edge is a threefold level that lies clear of the other bands, so no split-off energy is given."]}, "run_times": {"this_property": ["r²SCAN single point (12 atoms, 32 k-points): 5 s on 4 vCPUs (Intel Xeon 6975P-C).", "r²SCAN single point (12 atoms, 120 k-points): 23 s on 4 vCPUs (Intel Xeon).", "r²SCAN single point with band energies (12 atoms, 72 k-points, bands at 86 k-points): 8 s on 16 vCPUs (AMD EPYC).", "r²SCAN single point with band energies (12 atoms, 72 k-points, bands at 4 k-points): 15 s on 4 vCPUs (Intel Xeon).", "r²SCAN+SOC single point with band energies (12 atoms, 48 k-points, with a search for the band edges over many further k-points): 10 s on 16 vCPUs (AMD EPYC).", "Together these used 7.7 vCPU-minutes."]}}